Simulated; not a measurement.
{"formula": "HfNi5B2", "space_group": "Immm", "property": "plasma frequency and Fermi velocity", "method": {"name": "r²SCAN", "program": "The DFT code and BoltzTraP2 26.3.1", "known_error": "In our tests on 28 metals, its plasma frequencies missed the measured ones by 13% in the median and were mostly too high, most of all in the magnets Fe and FeSn, at 1.7 and 2.6 times the measured."}, "notes": ["BoltzTraP2 interpolated the bands from 408 irreducible k-points. The sums over the Fermi surface are at 300 K, without spin–orbit coupling. The plasma frequency is Drude's, unscreened. All electrons are taken to have one mean free path λ, which isn't calculated. Correlations that make electrons heavier are left out."], "values": {"plasma_frequency_eV": 4.12, "rms_fermi_velocity_1e5_m_per_s": 4.2, "resistivity_times_mean_free_path_1e-16_ohm_m2": 12.8, "lowest_plasma_frequency_eV": 3.1, "highest_plasma_frequency_eV": 4.93, "resistivity_times_mean_free_path_along_best_axis_1e-16_ohm_m2": 9.3, "resistivity_times_mean_free_path_along_worst_axis_1e-16_ohm_m2": 20.8}, "structure": {"cell": {"a": 3.365, "b": 6.094, "c": 8.053}, "sites": [["Hf", "2a", 0, 0, 0], ["Ni", "2d", 0.5, 0, 0.5], ["Ni", "8l", 0, 0.1934, 0.3453], ["B", "4j", 0.5, 0, 0.2498]], "relaxed_in": "r²SCAN", "starting_structure": "a calculated one from the Alexandria database"}, "ground_state": {"method": "r²SCAN", "program": "dft", "energy_above_hull_meV_per_atom": 44, "magnetic_order": "none"}, "notes_on_the_results": {"notes": ["The plasma frequency is 4.93 eV along b, 4.12 along a and 3.10 along c, with a root mean square of 4.12. On their own k-mesh, these sums have 0.38 states per eV and atom at the Fermi level.", "The resistivity times λ is 9.30 × 10⁻¹⁶ Ω m² along b, 12.8 along a and 20.8 along c, with a harmonic mean of 12.8."]}, "run_times": {"this_property": ["r²SCAN single point with band energies (8 atoms, 576 k-points, bands at 154 k-points): 20 s on 4 vCPUs (AMD EPYC).", "r²SCAN single point with band energies, 2 runs (8 atoms, 576 k-points): 11 s (bands at 408 k-points) and 11 s (bands at 320 k-points) on 16 vCPUs (AMD EPYC).", "BoltzTraP2, band interpolation and Boltzmann transport, 2 runs (8 atoms, 5 bands): 5 s (154 irreducible k-points) and 5 s (408 irreducible k-points) on 4 vCPUs (AMD EPYC).", "Together these used 7.9 vCPU-minutes."]}}